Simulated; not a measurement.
{"formula": "CrP2O6", "space_group": "C2/c", "property": "refractive index and optical absorption", "method": {"name": "r²SCAN+U by independent particles, moved to HSE06's gap, without excitons, local fields, phonons or spin–orbit coupling", "program": "dft", "known_error": "We have no test on magnets, and in our tests on 54 other crystals with direct gaps over 1.2 eV, it missed the refractive index measured below the gap by 3% on average."}, "notes": ["In a magnet one shift for all transitions is crude, and those within an ion's own shell, which colour many such crystals, are missing.", "The onsets share the error of HSE06's gap. In our tests on 44 magnetic insulators of 3d metals, HSE06 missed the measured gap, mostly an edge of absorption, by 0.7 eV on average, and was usually too wide.", "The remaining notes are on the crystal's structure and ground state.", "In our tests on oxides, the gap in r²SCAN with a U missed measured ones by 0.5 eV on average, and was about as often too wide as too narrow.", "r²SCAN+U can choose the wrong magnetic order, or give one to a crystal that really has none."], "structure": {"cell": {"a": 10.227, "b": 11.886, "c": 4.608, "beta": 105.19}, "sites": [["Cr", "4e", 0, 0.2149, 0.25], ["P", "8f", 0.2207, 0.4243, 0.4498], ["O", "8f", 0.1262, 0.332, 0.4735], ["O", "8f", 0.1311, 0.0954, 0.4393], ["O", "8f", 0.1818, 0.4651, 0.1086]], "relaxed_in": "r²SCAN+U (U = 1 eV on Cr)", "starting_structure": "a calculated one from the Alexandria database"}, "values": {"refractive_index_at_long_wavelengths": 1.55, "electronic_permittivity": 2.41, "refractive_index_at_589_nm": 1.57, "refractive_index_at_589_nm_by_polarisation": {"at 7° from c": 1.54, "along b": 1.56, "nearly perpendicular to the bc plane": 1.59}, "birefringence_at_long_wavelengths": 0.049, "birefringence_at_589_nm": 0.05, "abbe_number": 58, "onset_of_direct_absorption_at_1_per_μm_eV": 4.89, "onset_above_band_gap_eV": 0.06, "onset_of_direct_absorption_at_10_per_μm_eV": 6.95, "direct_absorption_at_589_nm_per_μm": 0, "efficiency_of_an_ideal_solar_cell_0.5_μm_thick_by_direct_absorption_percent": 0.0}, "ground_state": {"method": "r²SCAN+U", "program": "dft", "energy_above_hull_meV_per_atom": 79, "magnetic_order": "antiferromagnetic"}, "notes_on_the_results": {"notes": ["Every transition is moved up by 1.23 eV, which makes the least direct gap 4.85 eV, as in HSE06. The band gap in HSE06 is 4.82 eV, and without phonons nothing is absorbed between the two.", "The transition across r²SCAN+U's least direct gap is forbidden or nearly so: its Kane energy 2|p|²/m is under 0.01 eV. No transition at that point up to 3.0 eV higher has a mean Kane energy of 1 eV.", "Some polarisation reaches 1 per μm at 4.86 eV, and at 5.64 eV all of them do, a spread of 0.78 eV. The first polarisation lies at 34° from a and the last at 11° from b, 71° apart. In between, the strongest absorption falls back to 0.97 per μm, at 5.24 eV.", "Up to 12 eV, the mean ε₂, smoothed by 0.1 eV, has peaks of 0.28 at 5.8 eV and 0.84 at 7.3 eV.", "The remaining notes are on the crystal's structure and ground state.", "Another structure of this formula, one from the Materials Project in space group C2/c too but with its atoms arranged differently, lies 28 meV per atom below the crystal."]}, "run_times": {"this_property": ["HSE06 single point with band energies (36 atoms, 12 k-points, bands at 7 k-points, spin-polarised): 42 s on 16 vCPUs (AMD EPYC).", "r²SCAN+U single point with independent-particle optics (36 atoms, 72 k-points, 253 bands, k·p interpolation between the k-points, spin-polarised): 4.3 min on 16 vCPUs (Intel Xeon).", "r²SCAN+U single point with independent-particle optics (36 atoms, 72 k-points, 1 k-point for the optics, 84 empty bands, spin-polarised): 37 s on 16 vCPUs (AMD EPYC).", "Together these used 91 vCPU-minutes."]}}